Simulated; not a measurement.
{"formula": "Y4CoAg", "space_group": "F-43m", "property": "Bader charges", "method": {"name": "r²SCAN, with Bader's analysis of the density", "program": "our DFT code", "known_error": "In our tests on over 100 crystals, our DFT code's and VASP's mean charges of an element differed by 0.01 e in the median, and by about 0.3 e at most, in perchlorates, where our DFT code's match a calculation with all the electrons."}, "notes": ["Sites are numbered by element in the order of the structure's list, and are given only where an element's atoms differ by 0.05 e or more.", "A Bader charge is not an oxidation state: in a salt it's usually smaller, and in an alloy it also counts how the atoms share the space.", "Our own script averages the atoms' charges, and gives any maximum of the density on a bond between two like atoms of a non-metal or metalloid to those atoms.", "Electrons between the atoms, as in an electride, count as an atom's unless the density has a maximum there.", "The remaining notes are on the crystal's structure and ground state.", "r²SCAN puts the magnetic metals Cr, Fe and Co too low in energy beside many of their compounds, so one that has been made can seem unstable, most of all where that element is among its competing phases."], "structure": {"cell": {"a": 13.33}, "sites": [["Y", "16e", 0.0982, 0.0982, 0.0982], ["Y", "24f", 0.312, 0, 0], ["Y", "24g", 0.5617, 0.25, 0.25], ["Co", "16e", 0.891, 0.891, 0.891], ["Ag", "16e", 0.3302, 0.3302, 0.3302]], "relaxed_in": "r²SCAN", "starting_structure": "a calculated one from the Alexandria database"}, "values": {"mean_charges_e": {"Y": 1.1, "Co": -2.51, "Ag": -1.56}, "charges_of_unlike_sites_e": {"Y1": 1.26, "Y2": 0.98, "Y3": 1.12}, "mean_basin_volumes_Å3": {"Y": 20.6, "Co": 30.2, "Ag": 32.0}, "electrons_outside_the_atoms_per_formula_unit": 0.35}, "ground_state": {"method": "r²SCAN", "program": "our DFT code", "energy_above_hull_meV_per_atom": 21, "magnetic_order": "none"}, "notes_on_the_results": {"notes": ["The density has maxima away from the nuclei, whose 0.35 electrons per formula unit belong to no atom.", "The basins leave out 2% of the cell, where the density is under 0.001 electrons per bohr³ or belongs to no atom."]}, "run_times": {"this_property": ["Our DFT code, r²SCAN single point with Bader charges (24 atoms, 6×6×6 k-mesh): 25 s on 16 vCPUs (AMD EPYC)."]}}